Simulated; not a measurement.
{"formula": "HfNb2Mn", "space_group": "Immm", "property": "Bader charges", "method": {"name": "r²SCAN, with Bader's analysis of the density", "program": "our DFT code", "known_error": "In our tests on over 100 crystals, our DFT code's and VASP's mean charges of an element differed by 0.01 e in the median, and by about 0.3 e at most, in perchlorates, where our DFT code's match a calculation with all the electrons."}, "notes": ["A Bader charge is not an oxidation state: in a salt it's usually smaller, and in an alloy it also counts how the atoms share the space.", "Our own script averages the atoms' charges, and gives any maximum of the density on a bond between two like atoms of a non-metal or metalloid to those atoms.", "Electrons between the atoms, as in an electride, count as an atom's unless the density has a maximum there.", "The values leave out spin–orbit coupling."], "values": {"mean_charges_e": {"Hf": 1.01, "Nb": 0.01, "Mn": -1.04}, "mean_basin_volumes_Å3": {"Hf": 15.3, "Nb": 17.7, "Mn": 16.9}}, "structure": {"cell": {"a": 3.204, "b": 4.488, "c": 9.398}, "sites": [["Hf", "2a", 0, 0, 0], ["Nb", "4j", 0.5, 0, 0.2696], ["Mn", "2c", 0.5, 0.5, 0]], "relaxed_in": "r²SCAN", "starting_structure": "a calculated one from the Alexandria database"}, "ground_state": {"method": "r²SCAN", "program": "our DFT code", "energy_above_hull_meV_per_atom": 115, "magnetic_order": "none"}, "run_times": {"this_property": ["Our DFT code, r²SCAN single point with Bader charges (4 atoms, 3,000 k-points): 33 s on 4 vCPUs (AMD EPYC)."]}}